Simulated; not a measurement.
{"material": "amorphous Lu₀.₆Sr₀.₄O₀.₇₉N₀.₃₄ on GaN", "family": "amorphous insulators on GaN and silicon carbide", "design": {"channel": "GaN", "host": "Lu", "guest": "Sr", "share": 0.4, "nitrogen": 0.3}, "what": "one cell of amorphous Lu₀.₆Sr₀.₄O₀.₇₉N₀.₃₄", "formula": "Lu28Sr19N16O37", "method": "Quenched from the melt with the learned potential PET-MAD, which also gave the vibrations, and relaxed with its cell in r²SCAN (our DFT code). The gap with vibrations is from one snapshot, so its difference from the gap at rest is noisy. A gap is at Γ. It passes over one filled level for every 20 anions, and up to as many empty ones that are spread over fewer than ten atoms. The optical permittivity is from r²SCAN in VASP.", "check_against_measurements": {"summary": "Barriers for holes were compared with 18 photoemission values from three groups, mostly of simple oxides on GaN. A change of insulator within one group's values was 0.63 eV off, against 1.03 eV for predicting no change, but among the metal oxides alone it was hardly better than predicting no change. Barriers for electrons failed the same check (1.6 eV off, no better than no change), and oxynitrides, the interface's own dipole and the other properties are unchecked.", "properties": {"barrier for holes": {"bar": "missed, with an error in a change of 0.63 eV, where 0.5 was allowed and predicting no change gives 1.03", "least_change_taken_as_resolved": "0.65 eV"}}, "failed": {"barrier for electrons": "an error in a change of 1.63 eV, against a bar of 0.50 and 1.60 for predicting no change"}}, "known_limit": "Against 12 measured cases on GaN and SiC, ten of this method's conduction edges were within about 0.8 eV, as often high as low. MgO's was about 3 eV too low, and that of an oxide of Al and Ti 1.5 eV too high. So a change in the barrier for electrons between insulators was no better than predicting none.", "caveats": ["By our own rule, a cell is partly crystallised if its cations' strongest Bragg peak is over half a perfect crystal's. Glassy ones have 0.15 to 0.4 of it, and some lie between.", "The hybrid's gaps of these glasses can miss those of real films by about 2 eV either way. Silica's is 9.9 eV against a measured 8.9 (Afanas'ev and Stesmans, 2000), and MgO's barriers on GaN are 2.3 eV for holes and 0.1 for electrons, against a measured 1.2 and 2.8 (Supardan and colleagues, 2019)."], "quench_ps": 14.4, "partly_crystallised": false, "density_g_cm3": 7.114, "optical_permittivity_zz": 4.1, "gap_ev": {"r2scan": 2.061, "hse06": 2.796, "dielectric_dependent_pbe0": 3.463, "dielectric_dependent_pbe0_with_vibrations": 3.27}, "cations": {"Lu": {"anions_around": 4.893, "median_bond_angstrom": 2.202}, "Sr": {"anions_around": 5.579, "median_bond_angstrom": 2.598}}, "largest_force_left_ev_angstrom": 0.028, "structure_from_learned_potential": {"lattice_angstrom": [[11.991, 0.0, 0.0], [0.0, 11.991, 0.0], [0.0, 0.0, 11.991]], "sites_fractional": [["O", 0.6048, 0.5416, 0.3048], ["Lu", 0.5035, 0.2318, 0.5934], ["Lu", 0.1814, 0.7241, 0.7333], ["O", 0.3803, 0.4546, 0.0486], ["Lu", 0.4422, 0.9292, 0.4451], ["N", 0.0042, 0.0434, 0.906], ["Sr", 0.9978, 0.3901, 0.1472], ["Lu", 0.8761, 0.1465, 0.8173], ["O", 0.4668, 0.2162, 0.9072], ["Sr", 0.4393, 0.7756, 0.9202], ["Lu", 0.2429, 0.1161, 0.5155], ["O", 0.115, 0.72, 0.3362], ["O", 0.1118, 0.4438, 0.4925], ["N", 0.7541, 0.0194, 0.2012], ["N", 0.1536, 0.3206, 0.0161], ["Lu", 0.1981, 0.8852, 0.0038], ["O", 0.3584, 0.9104, 0.0613], ["Sr", 0.9347, 0.9467, 0.1094], ["Lu", 0.1127, 0.8944, 0.343], ["O", 0.9595, 0.1888, 0.1456], ["Sr", 0.9935, 0.156, 0.3439], ["Lu", 0.654, 0.9381, 0.6132], ["O", 0.421, 0.1237, 0.4702], ["O", 0.1932, 0.1806, 0.3533], ["O", 0.0812, 0.6129, 0.8289], ["N", 0.3324, 0.607, 0.7472], ["O", 0.0268, 0.8661, 0.684], ["O", 0.6287, 0.3096, 0.72], ["N", 0.4895, 0.8543, 0.6179], ["Lu", 0.1021, 0.1481, 0.0327], ["Sr", 0.0323, 0.4023, 0.861], ["Sr", 0.5027, 0.4722, 0.7512], ["O", 0.2581, 0.9618, 0.4199], ["Sr", 0.7487, 0.3994, 0.9073], ["O", 0.9381, 0.774, 0.0165], ["O", 0.8952, 0.5155, 0.2762], ["Sr", 0.5276, 0.3051, 0.0731], ["O", 0.5559, 0.0808, 0.673], ["Lu", 0.786, 0.1668, 0.1106], ["Sr", 0.7332, 0.3873, 0.327], ["O", 0.3844, 0.353, 0.645], ["O", 0.3652, 0.1846, 0.1418], ["O", 0.2144, 0.7195, 0.059], ["Lu", 0.4186, 0.6859, 0.5804], ["Lu", 0.6039, 0.1374, 0.8358], ["O", 0.6283, 0.4822, 0.0497], ["Sr", 0.6292, 0.709, 0.4038], ["Lu", 0.4935, 0.462, 0.4267], ["Lu", 0.948, 0.9913, 0.584], ["O", 0.1656, 0.6565, 0.5696], ["Lu", 0.0282, 0.2874, 0.6074], ["Sr", 0.5764, 0.1359, 0.3258], ["O", 0.3433, 0.5375, 0.4813], ["Lu", 0.279, 0.3616, 0.1612], ["N", 0.5662, 0.5827, 0.5822], ["N", 0.256, 0.87, 0.8192], ["Lu", 0.7814, 0.9219, 0.3445], ["Sr", 0.2438, 0.5545, 0.9479], ["N", 0.8969, 0.3038, 0.7328], ["N", 0.9537, 0.9441, 0.4082], ["N", 0.8911, 0.3037, 0.4681], ["N", 0.7475, 0.1868, 0.9361], ["Lu", 0.5014, 0.5412, 0.1521], ["Lu", 0.1447, 0.0127, 0.7716], ["O", 0.6002, 0.3175, 0.4699], ["O", 0.7692, 0.7997, 0.5627], ["Lu", 0.2461, 0.4815, 0.628], ["O", 0.5002, 0.7111, 0.1089], ["Lu", 0.1961, 0.5671, 0.3933], ["Lu", 0.7278, 0.6468, 0.6449], ["Sr", 0.3459, 0.783, 0.2166], ["Lu", 0.3976, 0.0693, 0.9961], ["Lu", 0.2902, 0.0689, 0.2549], ["Lu", 0.772, 0.3568, 0.608], ["O", 0.4511, 0.9741, 0.2683], ["N", 0.8397, 0.5313, 0.5678], ["N", 0.9037, 0.5033, 0.0029], ["Sr", 0.5974, 0.8949, 0.1312], ["Lu", 0.4142, 0.9653, 0.7381], ["O", 0.6738, 0.2604, 0.1987], ["N", 0.0733, 0.1117, 0.6067], ["Lu", 0.9263, 0.6418, 0.9039], ["N", 0.5219, 0.9764, 0.8929], ["N", 0.1411, 0.9739, 0.1771], ["O", 0.4212, 0.4132, 0.2683], ["O", 0.1526, 0.3596, 0.7139], ["Lu", 0.9453, 0.4682, 0.4393], ["Sr", 0.7669, 0.6089, 0.1444], ["O", 0.4291, 0.7548, 0.4044], ["O", 0.7842, 0.6845, 0.8087], ["O", 0.8072, 0.0197, 0.701], ["Sr", 0.2893, 0.2574, 0.8188], ["O", 0.2372, 0.0816, 0.9283], ["O", 0.6334, 0.9658, 0.4404], ["Sr", 0.9742, 0.7242, 0.5308], ["Sr", 0.8725, 0.8743, 0.8292], ["Sr", 0.0519, 0.6534, 0.1592], ["O", 0.7399, 0.7807, 0.2532], ["O", 0.1676, 0.4901, 0.2308], ["O", 0.2966, 0.0905, 0.6901]]}, "structure_after_r2scan": {"lattice_angstrom": [[12.241, -0.274, -0.201], [-0.274, 12.138, -0.319], [-0.201, -0.319, 11.613]], "sites_fractional": [["O", 0.6111, 0.5449, 0.304], ["Lu", 0.5182, 0.2403, 0.6122], ["Lu", 0.1526, 0.7195, 0.7029], ["O", 0.3738, 0.4527, 0.025], ["Lu", 0.4398, 0.9325, 0.4446], ["N", 0.0015, 0.0356, 0.9004], ["Sr", 0.999, 0.3877, 0.17], ["Lu", 0.8752, 0.137, 0.8211], ["O", 0.4722, 0.2086, 0.9174], ["Sr", 0.3994, 0.7704, 0.9172], ["Lu", 0.2576, 0.1215, 0.5197], ["O", 0.1437, 0.7334, 0.3142], ["O", 0.1303, 0.4171, 0.4984], ["N", 0.7436, 0.0034, 0.182], ["N", 0.1415, 0.315, 0.0247], ["Lu", 0.1718, 0.8736, 0.995], ["O", 0.3349, 0.9174, 0.066], ["Sr", 0.9306, 0.9455, 0.1044], ["Lu", 0.1155, 0.9021, 0.3356], ["O", 0.957, 0.1828, 0.1537], ["Sr", 0.0124, 0.1624, 0.3532], ["Lu", 0.6559, 0.9388, 0.6152], ["O", 0.4331, 0.1241, 0.4836], ["O", 0.2089, 0.1807, 0.3557], ["O", 0.0685, 0.6165, 0.8144], ["N", 0.3158, 0.6169, 0.7272], ["O", 0.0325, 0.8675, 0.6655], ["O", 0.6384, 0.3447, 0.7302], ["N", 0.4886, 0.8615, 0.6156], ["Lu", 0.0969, 0.1412, 0.0375], ["Sr", 0.027, 0.3996, 0.8758], ["Sr", 0.5134, 0.4887, 0.767], ["O", 0.2634, 0.966, 0.4193], ["Sr", 0.7474, 0.3856, 0.915], ["O", 0.9845, 0.7837, 0.0001], ["O", 0.9184, 0.534, 0.3156], ["Sr", 0.5274, 0.3045, 0.0955], ["O", 0.5826, 0.0917, 0.6799], ["Lu", 0.7846, 0.1609, 0.122], ["Sr", 0.746, 0.3994, 0.3547], ["O", 0.3932, 0.3507, 0.6597], ["O", 0.356, 0.1899, 0.1375], ["O", 0.2219, 0.7131, 0.0351], ["Lu", 0.4191, 0.6885, 0.5798], ["Lu", 0.5995, 0.1166, 0.8589], ["O", 0.6237, 0.4821, 0.0426], ["Sr", 0.6161, 0.7224, 0.4023], ["Lu", 0.4979, 0.466, 0.4254], ["Lu", 0.9562, 0.9906, 0.5748], ["O", 0.09, 0.6382, 0.5337], ["Lu", 0.0388, 0.2828, 0.6162], ["Sr", 0.5833, 0.1375, 0.3428], ["O", 0.3406, 0.5384, 0.473], ["Lu", 0.2765, 0.3679, 0.1506], ["N", 0.5597, 0.5904, 0.5802], ["N", 0.2431, 0.8685, 0.8078], ["Lu", 0.7789, 0.9273, 0.3357], ["Sr", 0.235, 0.5476, 0.916], ["N", 0.906, 0.2921, 0.7423], ["N", 0.9529, 0.9457, 0.3916], ["N", 0.9043, 0.3072, 0.4778], ["N", 0.7515, 0.1798, 0.9424], ["Lu", 0.4989, 0.5458, 0.1405], ["Lu", 0.1467, 0.0143, 0.7654], ["O", 0.5967, 0.3218, 0.4735], ["O", 0.7611, 0.7923, 0.5667], ["Lu", 0.2637, 0.4591, 0.6231], ["O", 0.4902, 0.7138, 0.1073], ["Lu", 0.1903, 0.574, 0.3944], ["Lu", 0.7256, 0.6422, 0.6479], ["Sr", 0.3334, 0.7798, 0.2125], ["Lu", 0.3792, 0.068, 0.9945], ["Lu", 0.2934, 0.0691, 0.2485], ["Lu", 0.7853, 0.3506, 0.62], ["O", 0.4518, 0.9841, 0.2674], ["N", 0.8268, 0.5197, 0.5808], ["N", 0.9125, 0.5131, 0.0206], ["Sr", 0.5684, 0.9066, 0.1099], ["Lu", 0.403, 0.9573, 0.7394], ["O", 0.6824, 0.2613, 0.2143], ["N", 0.0858, 0.1129, 0.5988], ["Lu", 0.9244, 0.6399, 0.9028], ["N", 0.506, 0.968, 0.9022], ["N", 0.134, 0.9819, 0.1712], ["O", 0.4272, 0.4191, 0.2542], ["O", 0.1634, 0.3713, 0.7381], ["Lu", 0.9682, 0.4825, 0.483], ["Sr", 0.7717, 0.596, 0.1635], ["O", 0.4198, 0.7565, 0.3992], ["O", 0.7784, 0.6846, 0.8206], ["O", 0.8183, 0.0109, 0.6916], ["Sr", 0.2943, 0.2652, 0.8401], ["O", 0.2263, 0.0913, 0.9239], ["O", 0.6352, 0.9603, 0.4372], ["Sr", 0.9224, 0.7265, 0.4494], ["Sr", 0.8895, 0.8639, 0.805], ["Sr", 0.0668, 0.6464, 0.1424], ["O", 0.7778, 0.7618, 0.2866], ["O", 0.1721, 0.4923, 0.2277], ["O", 0.3055, 0.0909, 0.6987]]}, "run_times": ["r²SCAN and HSE06 on the channel's crystal in our DFT code (4 atoms): 11 s on 16 vCPUs (Intel Xeon).", "melt, quench and vibrations of the glass with PET-MAD, 6 runs (100 atoms): 1,639 to 1,878 s each on 4 vCPUs (AMD EPYC).", "r²SCAN relaxation of the glass in our DFT code, 6 runs (100 atoms): 464 to 709 s each on 16 vCPUs (AMD EPYC, Intel Xeon).", "levels of the glass in our DFT code, once with HSE06 and twice with dielectric-dependent PBE0, 6 runs (100 atoms): 553 to 1,160 s each on 16 vCPUs (AMD EPYC, Intel Xeon).", "melt and quench of the insulator on the channel with PET-MAD, 10 runs (282 atoms): 758 to 1,729 s each on 16 vCPUs (AMD EPYC, Intel Xeon).", "r²SCAN relaxation of the stack in our DFT code, 10 runs (372 atoms): 607 to 1,514 s each on 16 vCPUs (AMD EPYC, Intel Xeon)."]}